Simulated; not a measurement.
{"formula": "Y5AuGa2", "space_group": "I4/mcm", "property": "Mössbauer parameters", "of": {"nucleus": "197Au"}, "method": {"name": "r²SCAN", "program": "dft", "known_error": "Those of linear gold(I) were 11 to 38% too small, and those of square-planar gold(III) up to 1.9 mm/s off, most of all where the measured one is near zero."}, "notes": ["Spin–orbit coupling is left out, which can move the gradients at and beside Au. In our tests it moved some heavy elements' by next to nothing, and Bi's in Bi₂Se₃ by over half.", "The line was fitted to shifts from −1.47 to +2.45 mm/s, so one outside that range may be further off."], "structure": {"cell": {"a": 7.503, "c": 14.653}, "sites": [["Y", "4c", 0, 0, 0], ["Y", "16l", 0.1723, 0.6723, 0.1464], ["Au", "4a", 0, 0, 0.25], ["Ga", "8h", 0.3795, 0.8795, 0]], "relaxed_in": "r²SCAN", "starting_structure": "a calculated one from the Alexandria database"}, "values": {"sites": {"Au": {"isomer_shift_mm_per_s": null, "quadrupole_splitting_mm_per_s": -0.67, "Vzz_1e21_V_per_m2": -6.35, "asymmetry": 0, "Vzz_axis": "along c"}}}, "ground_state": {"method": "r²SCAN", "program": "dft", "energy_above_hull_meV_per_atom": 36, "magnetic_order": "none"}, "notes_on_the_results": {"notes": ["The parameters are for atoms at rest. Velocities are for the γ ray of 77.3 keV. The splitting has the sign of eQVzz, for the ground level's tabulated quadrupole moment Q of +547 mb (Stone, IAEA, INDC(NDS)-0833, 2021).", "At Au the isomer shift comes out as +5.47 mm/s.", "By Löwdin's projections in the DFT code, Au's d orbitals hold 9.55 electrons, and dxy + dx²−y² − (dxz + dyz)/2 − dz² is 0.00, with z along the axis of Vzz. These counts move charge from anions to cations, so they compare only between sites with like neighbours, and to about 0.03 electron. A positive imbalance makes Vzz more positive, but uneven p orbitals, which aren't counted, often outweigh it.", "The isomer shift is against a source in Pt, from the density at the nucleus by a straight line that is fitted to the measured shifts of 12 sites. It misses those by nearly a fifth of their range, so the shift isn't given as a value."]}, "run_times": {"this_property": ["r²SCAN single point with electric field gradients (16 atoms, 432 k-points): 1.7 min on 4 vCPUs (Intel Xeon).", "r²SCAN single point with electric field gradients on a coarser k-mesh as a check (16 atoms, 245 k-points): 70 s on 4 vCPUs (Intel Xeon).", "r²SCAN single point (16 atoms, 245 k-points): 14 s on 16 vCPUs (AMD EPYC).", "Together these used 15 vCPU-minutes."]}}